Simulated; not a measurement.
{"title": "Cl₂ breaking the Si–Ge back bond of (*Ge)₂(*GeCl)SiCl, on Si₀.₅Ge₀.₅(100)-(2×1), with one Cl on each dimer atom, at site 4", "sort": "cleavage of a back bond", "process": "chemical etching, by neutral molecules or atoms in a vacuum, with no ions, light or solvent", "equation": "(*Ge)₂(*GeCl)SiCl + Cl₂(g) → (*Ge)(*GeCl)SiCl₂ + *GeCl", "notation": "A star marks an atom that is bound to the rest of the solid, a dot a dangling bond, and (g) one molecule or atom in the gas.", "surface": "Si₀.₅Ge₀.₅(100)-(2×1), with one Cl on each dimer atom.", "molecules": ["Cl₂, chlorine"], "series": [{"series": "A molecule breaks one of a surface atom's bonds (the proton's relay: none; the surface: Si₀.₅Ge₀.₅(100)-(2×1), with one Cl on each dimer atom; the site: 4; the bond: to *Ge (a back bond); the atom's end groups: Cl; the atom's bonds to the solid: 3)", "what_changes": "the etchant", "here": "Cl₂"}, {"series": "A molecule breaks one of a surface atom's bonds (the etchant: Cl₂; the proton's relay: none; the surface: Si₀.₅Ge₀.₅(100)-(2×1), with one Cl on each dimer atom; the site: 4; the atom's end groups: Cl; the atom's bonds to the solid: 3; the kind of bond: one to the solid)", "what_changes": "the bond", "here": "to *Ge (a back bond)"}, {"series": "A molecule breaks one of a surface atom's bonds (the etchant: Cl₂; the proton's relay: none; the atom's end groups: Cl; the atom's bonds to the solid: 3; the kind of bond: one to the solid)", "what_changes": "the surface and its site, and where an atom has unlike bonds the one that breaks", "here": "Si₀.₅Ge₀.₅(100)-(2×1), with one Cl on each dimer atom; site 4; (*Ge)₂(*GeCl)SiCl; bond to *Ge (a back bond)"}, {"series": "A molecule breaks one of a surface atom's bonds (the etchant: Cl₂; the proton's relay: none; the surface: Si₀.₅Ge₀.₅(100)-(2×1), with one Cl on each dimer atom; the site: 4; the atom's end groups at first: Cl; the kind of bond: one to the solid; the earlier steps' gas: Cl₂)", "what_changes": "the number of earlier steps on that atom, and where an atom has unlike bonds the one that breaks", "here": "0, (*Ge)₂(*GeCl)SiCl, bond to *Ge (a back bond)"}, {"series": "A molecule breaks one of a surface atom's bonds (the etchant: X₂; the proton's relay: none; the surface: Si₀.₅Ge₀.₅(100)-(2×1), with one X on each dimer atom; the site: atom 53, (*Ge)₂(*GeX)SiX; the bond: to *Ge (a back bond); the atom's end groups: X; the atom's bonds to the solid: 3)", "what_changes": "the halogen X", "here": "Cl"}], "method": {"slab": "The slab was cut from the bulk crystal, with 7 atomic layers and an H-capped back. The lowest 2 layers and their H are held. For this record DFT relaxed all but the 32 held atoms of the slab's 80 (Ge₂₈Si₂₈H₁₆Cl₈), in a periodic cell of 11.07 by 11.07 Å at 90° (1.22 nm²) that is 25 Å high. The cell's sides and the held atoms' places were set beforehand, with our DFT code, another plane-wave PAW code.", "dft": "Plane-wave PAW DFT in VASP 6.6.1, with a cutoff of 500 eV, a 2×2 mesh of k-points shifted from Γ by 0.5 and 0.5 of a step, Gaussian smearing of 0.01 eV and a dipole correction. Each gas is one molecule in a box, at the same cutoff. The PAW datasets are VASP's Cl_h, Ge_GW, Ge_d, H_GW and Si, whose projectors are applied in real space on slabs. Of an element's two, the one with the d shell as valence is for its atoms in the bonds that the search named, those that leave, those bound to N, O or F before the step, and a gas's. Structures were converged on r²SCAN+rVV10's own forces, to 0.03 eV/Å unless a doubt says otherwise, by our optimiser, in which a learned potential only chooses the next point. Each energy is then a single point from a fresh start, with its total moment held at a whole number. Where a closed shell on a slab had orbitals that polarise easily, or a narrow gap, a start with opposed moments was tried too, and a triplet if that won, if the gap was narrow or, in r²SCAN+rVV10, if one atom had filled and empty levels close together. A molecule with a small gap was tried at other total moments. Other methods began from r²SCAN+rVV10's moments, and on a slab kept an open shell's total. The lowest state is given, and that search can miss a lower one. The values in HSE06-D3(BJ), rev-vdW-DF2 and RPBE are such single points on r²SCAN+rVV10's structures, and not those methods' own minima or saddles. RPBE has no dispersion term, so can put a state that dispersion binds, as it does a large adsorbed molecule, far too high. Short launches in RPBE start each run, seed its spins, and print the charges of r²SCAN+rVV10's orbitals, which they then hold still. Their energies and forces, of which VASP can warn, aren't used. HSE06's exact exchange is on VASP's coarser grid (PRECFOCK = Fast), which by an estimate puts about 1% of such cases off by 0.02 to 0.05 eV, or over 10% of a small value.", "search": "Paths were searched with the potential PET-MAD (PET-MAD-S 1.6, learned from r²SCAN without spin), with D3(BJ) added. From 2 choices of reacting atoms it relaxed 80 poses with the bonds half made, tried to climb from 8 of them to saddles, and drove the bonds from 26 other starts, and found 0 paths. A path, or another reaction altogether, may exist. Beside those counts, a second search from 28 new starts, with another learned potential, offered DFT no further path. Paths that begin after some other reaction were refused. That was so for 7 of the first search's tries, so another reaction may come first. Products with no other broken bond were also sought from every side of the bond. A further try sought open lines along which to lead the etchant to the bond, but none looked promising in PET-MAD, so DFT followed none.", "zero_point_terms": "They are harmonic, from the vibrations of 10 atoms at and around the reacting bonds, with all the others held. DFT's are from central differences of 0.03 Å, which soften the turning of an X–H, so that a free H₂'s or HF's reads up to about 200i cm⁻¹. "}, "known_errors": ["Where 17 saddles from the same search were set against experiments, mostly for small molecules on silicon and metals, r²SCAN+rVV10's energy from the gas was off by 0.38 eV on average (70% of their mean size), and too low in 16. Against seven measured activation energies of eliminations from silanes, halodisilanes and germanes in the gas, r²SCAN+rVV10 with zero-point terms was off by 0.18 eV on average (8%), and missed our mark on the changes between like reactions (0.28 eV off, or about 100% of their mean size). On those molecules ωB97M-V (7%) and CCSD(T) (5%) met our marks. The highest step of one atom's removal didn't predict the measured activation energies of eight whole etches of Si and SiO₂, and missed our mark. Three of those, all by halogens or their atoms, had a stage for which no path to a stable product was found, and the other five were off by 0.8 eV on average (about 80%). These checks, and any counts of repeated searches, are from calculations in our DFT code, another code. The quickest 26 of 28 steps that were searched afresh in both codes had the same sort of outcome, though in one a search found only a part of the path. Their r²SCAN+rVV10 barriers and other energies differed by a mean 0.018 eV (under 2%), and by at most 0.05 eV but for two reaction energies (0.13 and 0.28 eV), whose searches probably found different products. The other 2 weren't compared.", "In a random 44 steps with a whole barrier, a harder search from another seed moved that by a mean 0.04 eV (3%), and lowered no highest saddle by over 0.05 eV, but in two it found only a barrier 0.3 or 0.5 eV (5 or 48%) higher. Of eight with a partial or stray path, it lowered one by 1.05 eV (75% of those barriers' mean). Of 11 with no barrier, it gave a saddle in one. ", "Energies are electronic ones, extrapolated to no smearing, with no zero-point, thermal or entropy terms and no spin–orbit coupling. They hold for this slab and coverage, and the slab's size wasn't varied for this case."], "doubts": ["In this step both of the molecule's halves form new bonds. A step in which one atom is taken and the rest escapes as a radical wasn't searched, and may be easier.", "The alloy is one random arrangement, with each layer half Ge and every dimer Si–Ge, whereas Ge gathers at a real face."], "reacting_bonds": {"mechanism_searched": "The reacting Si atom gains Cl, and the Ge atom from which it parts gains Cl.", "where_the_product's_search_began": "directly", "bonds_to_form": ["Si53–Cl81", "Ge45–Cl82"], "bonds_to_break": ["Cl81–Cl82", "Si53–Ge45"]}, "outcome": "No path for this step was found, so the barrier is unknown. The search ended thus: “The search with the potential found no path.” The product is the lowest that a separate search with the potential found, relaxed by DFT.", "values": [{"quantity": "barrier", "definition": "No path was found.", "eV": null}, {"quantity": "reaction energy", "definition": "The energy of the surface after the step less that of the reactants apart. It's negative where the step releases energy.", "eV": {"r²SCAN+rVV10": -1.65, "HSE06-D3(BJ)": -1.5, "rev-vdW-DF2": -1.58, "RPBE": -0.22}, "agreement": "The slab's 3 methods with dispersion agree on the sign, and span 0.15 eV, or 9% of r²SCAN+rVV10's value. RPBE, without dispersion, has the same sign as r²SCAN+rVV10.", "zero_point_term_to_add_eV": {"r²SCAN+rVV10": 0.04}}], "states": {"about": "All of these are r²SCAN+rVV10's, unless a key names another method. An atom's number is its place in the cell, and a bonded neighbour is any atom within about 1.3 times the sum of the covalent radii, which at a saddle can be a mere contact. Energies count from the surface before the step, with any arriving gas far away. A slab's gap and edges are those of the whole thin slab at its k-points, surface states and underside included, so they aren't the material's own. Those points omit Γ, so they can overstate even the slab's gap, and serve only to compare states. Where a molecule has no bound empty level, its LUMO is a state of its box. The dipole is the whole cell's, and is positive where its positive end is on top. Bader's charges are left out where their basins were doubtful, and on a slab with covalent bonds between like atoms, where their signs can mislead. Hirshfeld's are on another scale, and are usually several times smaller. ", "in_order": [{"state": "the surface before the step", "is": "a minimum", "lengths_Å": {"Si53–Ge45": 2.39}, "bonded_neighbours_Å": {"Ge45": "Si53 2.39, Si37 2.41, Si40 2.43, Ge52 2.45", "Si53": "Cl77 2.04, Ge46 2.38, Ge45 2.39, Ge50 2.46"}, "hirshfeld_charges_e": {"Ge45": -0.02, "Si53": 0.11}, "gap_eV": {"r²SCAN+rVV10": 1.48, "HSE06-D3(BJ)": 1.89}, "band_edges_from_the_vacuum_eV": {"r²SCAN+rVV10": {"highest_filled": -6.3, "lowest_empty": -4.82}, "HSE06-D3(BJ)": {"highest_filled": -6.6, "lowest_empty": -4.7}}, "dipole_e_Å": -0.9}, {"state": "the arriving gas", "is": "a molecule of Cl₂", "lengths_Å": {"Cl81–Cl82": 1.99}, "bonded_neighbours_Å": {"Cl81": "Cl82 1.99", "Cl82": "Cl81 1.99"}, "hirshfeld_charges_e": {"Cl81": 0.0, "Cl82": 0.0}, "homo_lumo_gap_eV": {"r²SCAN+rVV10": 3.5, "HSE06-D3(BJ)": 4.8}}, {"state": "the surface after the step", "is": "a minimum", "energy_eV": -1.65, "lengths_Å": {"Si53–Cl81": 2.05, "Ge45–Cl82": 2.25, "Cl81–Cl82": 3.11, "Si53–Ge45": 3.9}, "bonded_neighbours_Å": {"Ge45": "Cl82 2.25, Si40 2.39, Si37 2.48, Ge52 2.46", "Si53": "Cl77 2.05, Cl81 2.05, Ge50 2.38, Ge46 2.55", "Cl81": "Si53 2.05", "Cl82": "Ge45 2.25"}, "hirshfeld_charges_e": {"Ge45": 0.1, "Si53": 0.19, "Cl81": -0.06, "Cl82": -0.08}, "gap_eV": {"r²SCAN+rVV10": 1.55, "HSE06-D3(BJ)": 1.97}, "band_edges_from_the_vacuum_eV": {"r²SCAN+rVV10": {"highest_filled": -6.32, "lowest_empty": -4.77}, "HSE06-D3(BJ)": {"highest_filled": -6.62, "lowest_empty": -4.65}}, "dipole_e_Å": -0.88}]}, "structures": {"about": "Positions in Å of the reacting groups and the atoms that hold them, with the vacuum along +z. The minima and saddles are r²SCAN+rVV10's. The slab is periodic in its plane, so two bonded atoms may be printed a cell apart.", "the surface before the step": "Si37 8.28 5.54 12.39; Si40 11.10 2.77 12.57; Ge45 9.66 4.23 13.87; Ge46 12.37 6.96 13.93; Ge50 8.81 7.78 15.10; Ge52 7.77 3.33 15.15; Si53 10.55 6.03 15.16; Cl77 11.02 5.52 17.08", "the surface after the step": "Si37 8.40 5.57 12.48; Si40 11.10 2.62 12.39; Ge45 9.66 3.89 13.81; Ge46 12.18 7.03 14.22; Ge50 8.58 8.18 15.11; Ge52 7.71 3.24 15.17; Si53 10.41 6.99 16.05; Cl77 11.11 8.21 17.54; Cl81 9.50 5.51 17.15; Cl82 11.43 4.09 15.18"}, "run_times": ["search for the step's paths with the learned potential PET-MAD and D3(BJ), 2 runs (82 atoms): 1,586 to 4,010 s each on 16 vCPUs (AMD EPYC).", "starts for a second search with the learned potential PET-MAD and D3(BJ), 2 runs (82 atoms): 250 to 255 s each on 8 vCPUs (AMD EPYC).", "searches for saddles and their ends with a learned potential, and not DFT, 2 runs (82 atoms): 101 to 143 s each on one shared H100.", "search for the lowest product with the learned potential PET-MAD and D3(BJ) (82 atoms): 226 s on 16 vCPUs (AMD EPYC).", "r²SCAN+rVV10 relaxation in VASP, with the learned potential PET-MAD choosing the steps, 8 runs (80 to 82 atoms): 271 to 1,175 s each on 32 vCPUs (AMD EPYC, Intel Xeon).", "r²SCAN+rVV10 single point in VASP, after a rough start in RPBE, 11 runs (80 to 82 atoms): 259 to 5,931 s each on 32 vCPUs (AMD EPYC, Intel Xeon).", "r²SCAN+rVV10 relaxation of a molecule in VASP, with the learned potential PET-MAD choosing the steps (2 atoms): 92 s on 8 vCPUs (AMD EPYC).", "r²SCAN+rVV10 single point of a molecule in VASP, after a rough start in RPBE (2 atoms): 130 s on 8 vCPUs (AMD EPYC).", "rev-vdW-DF2 single point of a molecule in VASP, after a rough start in RPBE (2 atoms): 137 s on 8 vCPUs (AMD EPYC).", "RPBE single point of a molecule in VASP, after a rough start in RPBE (2 atoms): 50 s on 8 vCPUs (AMD EPYC).", "HSE06-D3(BJ) single point of a molecule in VASP, after a rough start in RPBE (2 atoms): 31 s on 8 vCPUs (AMD EPYC).", "rev-vdW-DF2 single point in VASP, after a rough start in RPBE, 6 runs (80 to 82 atoms): 387 to 2,253 s each on 16 vCPUs (AMD EPYC, Intel Xeon).", "RPBE single point in VASP, after a rough start in RPBE, 6 runs (80 to 82 atoms): 250 to 1,095 s each on 16 vCPUs (AMD EPYC, Intel Xeon).", "HSE06-D3(BJ) single point in VASP, after a rough start in RPBE, 6 runs (80 to 82 atoms): 649 to 10,618 s each on 32 vCPUs (AMD EPYC, Intel Xeon).", "r²SCAN+rVV10 force constants by finite differences in VASP, 6 runs (80 to 82 atoms): 4,806 to 11,748 s each on 32 vCPUs (AMD EPYC, Intel Xeon).", "r²SCAN+rVV10 force constants by finite differences in VASP (2 atoms): 271 s on 8 vCPUs (AMD EPYC).", "r²SCAN+rVV10 search for saddles and their ends in VASP, with the learned potential PET-MAD choosing the steps (82 atoms): 27,352 s on 32 vCPUs (AMD EPYC).", "search for open lines to the bond with the learned potential PET-MAD and D3(BJ) (82 atoms): 417 s on 16 vCPUs (AMD EPYC).", "search for an intact product with the learned potential PET-MAD and D3(BJ) (82 atoms): 365 s on 16 vCPUs (AMD EPYC)."]}